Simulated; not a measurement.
{"formula": "NaGe2VO6", "space_group": "C2/c", "property": "dielectric response", "method": {"name": "r²SCAN+U (U = 1 eV on V) finite displacements for the vibrations and the Born charges, by forces and Berry phases, and HSE06 perturbation theory for the electronic permittivity, at 0 K, in its magnetic order", "program": "dft", "known_error": "In our tests of this method on magnetic insulators in which HSE06 gave a value, most of them with a U, the electronic permittivity was typically 5% from the measured one (12 crystals, whose mean errors reached 10%), and the static one typically 7% (15, many measured at room temperature, whose mean errors reached 21%)."}, "notes": ["Perturbation theory here doesn't take r²SCAN with spin, so the electronic permittivity is HSE06's, on the same structure.", "The indices and the reflectance, at normal incidence, hold well below the gap and above the vibrations, and the polarisability is by Clausius and Mossotti's relation. A single permittivity is a mean over directions, and the single index and the reflectance follow from the mean electronic permittivity. The principal indices are listed lowest first, and the birefringence is their spread.", "Tensors have x along a and y in the plane of a and b, and a Born tensor is that of the atom at its site's listed position, with a row for each direction of the field. An element's sites are numbered in the structure's order.", "The listed frequencies are harmonic, at Γ and transverse, with each degenerate set given once. Stability away from Γ wasn't calculated.", "The remaining notes are on the crystal's structure and ground state.", "In our tests on oxides, the gap in r²SCAN with a U missed measured ones by 0.5 eV on average, and was about as often too wide as too narrow.", "r²SCAN+U can choose the wrong magnetic order, or give one to a crystal that really has none."], "values": {"static_permittivity": 9.07, "electronic_permittivity": 3.39, "ionic_permittivity": 5.68, "refractive_index": 1.84, "principal_refractive_indices": [1.81, 1.844, 1.866], "birefringence": 0.056, "reflectance_below_the_gap": 0.087, "electronic_polarisability_Å3_per_formula_unit": 12.2, "static_permittivity_tensor": [[10.1, 0, -0.26], [0, 9.19, 0], [-0.26, 0, 7.88]], "electronic_permittivity_tensor": [[3.48, 0, 0.01], [0, 3.4, 0], [0.01, 0, 3.28]], "born_charges_e": [{"site": "Na", "mean": 1.13, "tensor": [[1.11, 0, -0.03], [0, 1.13, 0], [0.01, 0, 1.14]]}, {"site": "Ge", "mean": 3.53, "tensor": [[3.44, -0.78, 0.14], [-0.32, 3.58, -0.29], [-0.02, 0.14, 3.58]]}, {"site": "V", "mean": 3.58, "tensor": [[4.05, 0, -0.47], [0, 3.74, 0], [-0.26, 0, 2.94]]}, {"site": "O1", "mean": -1.98, "tensor": [[-2.3, 0.61, -0.24], [0.49, -1.69, -0.32], [-0.19, -0.23, -1.93]]}, {"site": "O2", "mean": -2.03, "tensor": [[-2.21, 1.09, 0.09], [1.08, -2.6, 0.02], [0.07, -0.02, -1.28]]}, {"site": "O3", "mean": -1.88, "tensor": [[-1.51, -0.22, 0.27], [-0.16, -1.72, 0.69], [0.26, 0.79, -2.4]]}], "infrared_active_frequencies_cm-1": [125, 145, 157, 195, 210, 210, 224, 233, 233, 245, 287, 308, 345, 367, 378, 411, 431, 445, 479, 506, 509, 729, 749, 790, 813, 822, 903], "permittivity_that_each_adds": [0.0, 0.2, 0.23, 0.26, 1.0, 0.17, 0.32, 0.06, 0.16, 0.01, 0.0, 0.24, 0.39, 0.17, 0.19, 0.22, 0.76, 0.13, 0.19, 0.13, 0.02, 0.34, 0.0, 0.2, 0.25, 0.03, 0.01], "other_optical_frequencies_cm-1": [87, 102, 126, 143, 157, 162, 181, 184, 232, 234, 250, 256, 280, 294, 304, 310, 354, 391, 412, 440, 454, 465, 533, 545, 739, 771, 773, 796, 860, 907], "highest_polar_longitudinal_frequency_cm-1": 937}, "structure": {"cell": {"a": 9.982, "b": 8.795, "c": 5.477, "beta": 105.53}, "sites": [["Na", "4e", 0, 0.1911, 0.25], ["Ge", "8f", 0.2119, 0.0965, 0.7672], ["V", "4e", 0, 0.5914, 0.25], ["O", "8f", 0.1069, 0.4147, 0.1357], ["O", "8f", 0.1352, 0.2704, 0.6731], ["O", "8f", 0.1403, 0.0231, 1.004]], "relaxed_in": "r²SCAN+U (U = 1 eV on V)", "starting_structure": "a measured one from the Crystallography Open Database"}, "ground_state": {"method": "r²SCAN+U", "program": "dft", "energy_above_hull_meV_per_atom": 0, "magnetic_order": "antiferromagnetic"}, "notes_on_the_results": {"notes": ["Of the 5.68 that the ions add to the mean permittivity, 1.00 comes from the vibration at 210 cm⁻¹ (kinetic energy 53% O and 38% Ge) and 0.76 from that at 431 cm⁻¹ (48% O, 39% V and 13% Ge). The lowest vibration that adds 0.1 or more is at 145 cm⁻¹ (68% Na, 12% Ge and 11% O), and adds 0.20. The polar vibrations' mean frequency, weighted by what each adds and taken over inverse squares, is 266 cm⁻¹.", "The lowest optical vibration's kinetic energy is 51% Ge and 49% O, and the highest one's 96% O.", "The structure's symmetry forbids piezoelectricity.", "For comparison, the crystal was relaxed again and calculated wholly in PBEsol, with a U of 2.4 eV on V. Its volume there is the same. Its gap on the k-mesh is then 1.68 eV. That gives a mean electronic permittivity of 3.95 and a static one of 9.97, with the lowest vibration at 83 cm⁻¹. That relaxation, and any run in PBEsol with phonons or Berry phases, count in this record's times, but not in its values."]}, "run_times": {"this_property": ["r²SCAN+U finite-difference Γ-point phonons with their ground state (20 atoms, 60 k-points, spin-polarised): 13 min on 16 vCPUs (AMD EPYC).", "r²SCAN+U single point with Berry-phase polarisation, 31 runs (20 atoms, 150 k-points, spin-polarised): 23 to 85 s each on 16 vCPUs (AMD EPYC), summing to 26 min.", "HSE06 single point (20 atoms, 24 k-points, spin-polarised): 4.4 min on 16 vCPUs (AMD EPYC).", "HSE06 DFPT permittivity and Born charges with their ground state (20 atoms, 24 k-points, further k-points of its own for the field's response, spin-polarised): 6.0 min on 32 vCPUs (AMD EPYC).", "PBEsol+U single point, 4 runs (20 atoms, spin-polarised): from 14 s (30 k-points, light settings) to 28 s (48 k-points) on 4 vCPUs (AMD EPYC), summing to 85 s.", "PBEsol+U single point (20 atoms, 180 k-points, spin-polarised): 24 s on 16 vCPUs (AMD EPYC).", "PBEsol+U search for the lowest filling of the orbitals, 2 runs (20 atoms, 12 k-points, spin-polarised, light settings): 15 to 55 s each on 4 vCPUs (AMD EPYC).", "PBEsol+U relaxation (20 atoms, 48 k-points, spin-polarised, 7 steps): 23 s on 16 vCPUs (AMD EPYC).", "PBEsol+U single point with band energies, 2 runs (20 atoms, 180 k-points, spin-polarised): 22 s (bands at 5 k-points) and 32 s (bands at 87 k-points) on 16 vCPUs (AMD EPYC).", "PBEsol+U DFPT Γ-point phonons, permittivity and Born charges with their ground state (20 atoms, 60 k-points, further k-points of its own for the field's response, spin-polarised): 2.7 min on 16 vCPUs (AMD EPYC).", "Together these used 16 vCPU-hours."]}}